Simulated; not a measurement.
{"formula": "CrNi2Ir", "space_group": "Pmm2", "property": "magnetocrystalline anisotropy and orbital moments", "method": {"name": "r²SCAN with spin–orbit coupling, in the projected form, by second variation, summed by tetrahedra", "program": "dft", "known_error": "On 20 ferromagnetic metals in our tests, given their measured structures and orders, it had the measured easy direction for 16 and the anisotropy constant within a factor of two for 10, but another order can reverse its sign. r²SCAN has no unique form for spins that can tilt. On 60 random magnets with small cells, in the DFT code but with smearing, older PAW data and coarser k-meshes, the spin–orbit part in its multicollinear form, which we trust less, differed from the projected form's by a median of 21%, and had the other sign for 6. In the projected form, second variation came within 10% of self-consistent runs for 56 of the 58 of those that had both."}, "notes": ["With so heavy an element, second variation can be a third off a self-consistent result.", "The anisotropy is for 0 K, and includes the dipolar energy. We haven't tested the orbital moments against measurements.", "An element's sites are numbered as they come in the structure.", "The remaining notes are on the crystal's structure and ground state.", "r²SCAN puts the magnetic metals Cr, Fe and Co too low in energy beside many of their compounds, so one that has been made can seem unstable, most of all where that element is among its competing phases.", "r²SCAN can give a metal moments that are too large, or that the real one lacks, and can choose the wrong order."], "values": {"anisotropy_constant_MJ_per_m3": 6.82, "anisotropy_energy_meV_per_magnetic_atom": 2.0, "easy_axis": "c", "hard_axis": "a", "direction_is_clear_of_the_k_point_error": true, "orbital_moments_μB": {"spins along c": {"Cr": 0.061, "Ni1": 0.036}, "spins along b": {"Cr": 0.01, "Ni1": 0.039}}}, "structure": {"cell": {"a": 2.626, "b": 3.586, "c": 5.101}, "sites": [["Cr", "1a", 0, 0, 0], ["Ni", "1a", 0, 0, 0.4824], ["Ni", "1d", 0.5, 0.5, 0.2527], ["Ir", "1d", 0.5, 0.5, 0.7462]], "relaxed_in": "r²SCAN", "starting_structure": "a calculated one from the Alexandria database"}, "ground_state": {"method": "r²SCAN", "program": "dft", "energy_above_hull_meV_per_atom": 83, "magnetic_order": "antiferromagnetic"}, "notes_on_the_results": {"notes": ["In the calculated order, spins are opposed in all of the Cr–Cr pairs at 2.63 Å and in all at 3.59 Å. The real crystal's pattern can be another.", "Spin–orbit coupling is added to the collinear state by second variation. In r²SCAN the spin moments within atomic spheres are Cr ±2.19, Ni1 ±0.47 μB. The magnetic atoms are taken to be those of Cr.", "The easiest direction is c. Spins along b cost 2.04 meV per magnetic atom more, and along a, the hardest, 3.98. The barrier between the first two is K = 6.82 MJ/m³, to within about 0.18 from the k-points and how they are summed.", "In meV per magnetic atom, the energy along b less that along c is made of +2.14 from spin–orbit coupling in second variation with smearing, −0.09 from removing the smearing and −0.01 from the dipolar fields between the atoms (without a sample's shape). Half the change in each element's spin–orbit energy is Cr −0.11, Ni −0.17, Ir +2.28. That splits what two elements cause together equally between them, and would add up to the first part if second order were exact.", "Orbital moments are means over a site's atoms, projected on orthogonalised (Löwdin) atomic orbitals, in second variation, and positive where parallel to the atom's spin.", "The dipolar part is summed over the spin density of the run without spin–orbit coupling. It leaves out each atom's field on itself, taking an atom to be all the points that lie nearest to it.", "In its projected form, r²SCAN sees the spin density only along the direction that is being tested, so a tilt of the spins away from that direction has no exchange field.", "The finest k-mesh has 4,000 points. The directions' energies are summed on it by tetrahedra, which have no smearing but converge more slowly with the k-mesh. The density, the spin and orbital moments and the elements' shares have a Gaussian smearing of 0.1 eV. The PAW data and the cutoff, of 627 eV, are the defaults of the DFT code."]}, "run_times": {"this_property": ["r²SCAN single point (8 atoms, 500 k-points, spin-polarised): 39 s on 4 vCPUs (Intel Xeon).", "NumPy and SciPy, dipolar sum over the spin density: 4 s on 4 vCPUs (Intel Xeon).", "r²SCAN single point with force-theorem magnetic anisotropy, continued from the converged state (8 atoms, 500 k-points, 4,000-point k-mesh for the non-self-consistent bands, spin-polarised): 6.5 min on 4 vCPUs (Intel Xeon).", "Together these used 29 vCPU-minutes."]}}